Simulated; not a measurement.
{"formula": "CrMnAs2", "space_group": "Pmma", "property": "plasma frequency and Fermi velocity", "method": {"name": "r²SCAN", "program": "The DFT code and BoltzTraP2 26.3.1", "known_error": "In our tests on 28 metals, its plasma frequencies missed the measured ones by 13% in the median and were mostly too high, most of all in the magnets Fe and FeSn, at 1.7 and 2.6 times the measured."}, "notes": ["BoltzTraP2 interpolated the bands from 630 irreducible k-points. The sums over the Fermi surface are at 300 K, without spin–orbit coupling. The plasma frequency is Drude's, unscreened. All electrons are taken to have one mean free path λ, which isn't calculated. Correlations that make electrons heavier are left out.", "These are the figures of the magnetic order that is given, and can change much with that order.", "The remaining notes are on the crystal's structure and ground state.", "r²SCAN puts the magnetic metals Cr, Fe and Co too low in energy beside many of their compounds, so one that has been made can seem unstable, most of all where that element is among its competing phases.", "r²SCAN can give a metal moments that are too large, or that the real one lacks, and can choose the wrong order."], "structure": {"cell": {"a": 5.902, "b": 3.69, "c": 6.371}, "sites": [["Cr", "2a", 0, 0, 0], ["Mn", "2d", 0, 0.5, 0.5], ["As", "2e", 0.25, 0, 0.331], ["As", "2f", 0.25, 0.5, 0.835]], "relaxed_in": "r²SCAN", "starting_structure": "a calculated one from the Open Quantum Materials Database"}, "values": {"plasma_frequency_eV": 3.82, "rms_fermi_velocity_1e5_m_per_s": 5.23, "resistivity_times_mean_free_path_1e-16_ohm_m2": 18.9, "lowest_plasma_frequency_eV": 3.33, "highest_plasma_frequency_eV": 4.08, "resistivity_times_mean_free_path_along_best_axis_1e-16_ohm_m2": 16.6, "resistivity_times_mean_free_path_along_worst_axis_1e-16_ohm_m2": 23.5, "spin_polarisation_of_current_percent": 66}, "ground_state": {"method": "r²SCAN", "program": "dft", "energy_above_hull_meV_per_atom": 18, "magnetic_order": "ferromagnetic"}, "notes_on_the_results": {"notes": ["The plasma frequency is 4.08 eV along b, 4.01 along a and 3.33 along c, with a root mean square of 3.82.", "The resistivity times λ is 16.6 × 10⁻¹⁶ Ω m² along b, 18.0 along a and 23.5 along c, with a harmonic mean of 18.9.", "The mean plasma frequency is 3.49 eV for the majority spin and 1.57 eV for the minority spin, which add in squares. In these sums the two spins have 0.25 and 0.10 states per eV and atom, with root-mean-square velocities of 5.67 and 3.96 × 10⁵ m/s. With one relaxation time, the current's spin polarisation is 66%, in favour of the majority spin.", "The remaining notes are on the crystal's structure and ground state.", "The crystal's relaxation began in space group Pmc2_1 with 8 atoms in the primitive cell, and ended within 0.03 Å of the higher symmetry of space group Pmma.", "The crystal lies 18 meV per atom above another structure of this formula, one from OQMD in space group Pnnm."]}, "run_times": {"this_property": ["r²SCAN single point with band energies, 5 runs (8 atoms, 648 k-points, spin-polarised): from 21 s (bands at 105 k-points) to 31 s (bands at 630 k-points) on 16 vCPUs (AMD EPYC), summing to 2.1 min.", "BoltzTraP2, band interpolation and Boltzmann transport, 3 runs (8 atoms): from 8 s (12 bands, 252 irreducible k-points) to 10 s (12 bands, 630 irreducible k-points) on 4 vCPUs (Intel Xeon), summing to 27 s.", "Together these used 35 vCPU-minutes."]}}